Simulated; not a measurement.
{"formula": "Y8Cu", "space_group": "P-62m", "property": "a calculation that gave no result", "of": {"calculation": "magnetocrystalline anisotropy", "settings": {"functional": "r2SCAN", "self-consistent": false}}, "method": {"name": "magnetocrystalline anisotropy, for the crystal as relaxed in r²SCAN", "program": "dft"}, "notes": ["The remaining notes are on the crystal's structure and ground state.", "r²SCAN can give a metal moments that are too large, or that the real one lacks, and can choose the wrong order."], "structure": {"cell": {"a": 9.318, "c": 3.651}, "sites": [["Y", "2c", "1/3", "2/3", 0], ["Y", "3f", 0.2451, 0, 0], ["Y", "3g", 0.6102, 0, 0.5], ["Cu", "1b", 0, 0, 0.5]], "relaxed_in": "r²SCAN", "starting_structure": "a calculated one from the Open Quantum Materials Database"}, "ground_state": {"method": "r²SCAN", "program": "dft", "energy_above_hull_meV_per_atom": 21, "magnetic_order": "antiferromagnetic"}, "notes_on_the_results": {"notes": ["The anisotropy is not settled, since the spins' response to spin–orbit coupling could not be solved."]}, "run_times": {"this_calculation": ["r²SCAN single point with force-theorem magnetic anisotropy, stopped by an error, 2 runs (9 atoms, 160 k-points, spin-polarised): 94 s to 1.8 min each on 16 vCPUs (AMD EPYC)."]}}